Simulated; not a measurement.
{"conductor": "Mo (bcc)", "boundary": "Σ13 (431)[-111] symmetric tilt boundary", "disorientation_deg": 27.8, "guest": "O", "series": ["The resistance that guests add to the Σ13 (431)[-111] symmetric tilt boundary of Mo (bcc)", "The resistance that O adds to conductors' grain boundaries"], "method": "Landauer transmission at zero bias between two semi-infinite perfect crystals, from plane-wave PAW DFT in our DFT code, in r²SCAN, PBEsol and LAK (the meta-GGA of Lebeda, Aschebrock and Kümmel), all on one structure. The junction's potential comes from a slab of 79 atoms, with about 15 Å or more of each crystal, k-points that span 38 Å or more, a Gaussian smearing of 0.1 eV and no search for lower electronic states. Each crystal's potential comes from a bulk run of its own. The plane waves fade out smoothly around 540 eV in r²SCAN, 510 eV in PBEsol and 570 eV in LAK. The conductance per area, G, is averaged over the electrons' energies at 300 K, with the atoms at rest, and is summed over 996 inequivalent k-points in r²SCAN, which the program refined. With G₁ and G₂ the perfect crystals' ballistic conductances, the specific resistance is 1/G − (1/G₁ + 1/G₂)/2, a formula that takes the arriving electrons' directions to be randomised. 1 fΩ m² is 10⁻¹⁵ Ω m². Those sizes and methods are of the cell with 3.95 guests per nm². The clean boundary has the same cutoffs, in its own repeat.", "structure_found_by": "The clean boundary is flat, ordered and at 0 K. 2,399 trials on interatomic potentials, ranked by the learned potential PET-MAD, proposed its forms. r²SCAN relaxed the best in a periodic bicrystal, whose boundaries are about 13 Å apart, and this is the lowest that ended soundly, or the simplest that ties with it. It was then set between two perfect crystals at r²SCAN's lattice, which were held at the offset of that bicrystal's grains, and r²SCAN relaxed the 19 Å between them again, in a slab with about 7 Å or more of each. At 0.99 guests per nm², a learned potential proposed the guest's sites, r²SCAN relaxed 21 of them, and the lowest sound one was taken. Each denser cell starts from that site in a smaller repeat, with no new search, so it needn't be the lowest form at its coverage, and whether it would form wasn't calculated. Every cell was relaxed as a bicrystal with guests at one of its two boundaries, whose grains could part and slide, and then between perfect crystals as the clean one was. The guests are an ordered array, and not a random one. The dilute guest had no moment over 0.1 μB, so no cell has spin.", "tests": "On 15 ordered grain boundaries in 11 conductors, 25 Å of each crystal in the slab changed the resistance by at most 0.5%. Relaxing a region about 10 Å thicker around each of those boundaries changed its resistance by at most 2%. As a second code, SIESTA with TBtrans repeated 200 of our smaller ordered boundaries in PBEsol, on the same structures and by the same formula. Of those, 95 had a guest, and 183 were drawn at random. It gave no result on 2 more. Our DFT code's whole resistance differed from SIESTA's by a median 1.3%, and by at most 20%. In seven null tests, in which the guest was the host's own atom in a shaken supercell, the resistance came within 1.5% of the clean boundary's, and our margin for a real change is twice that. Without the refined run, what the guests add in the main method moved by a median 0.2% of the clean boundary's resistance, and by at most 3%, in 51 cells of 19 cases. A null test at copper's coherent twin was then 3.6% off, so without that run the margin is 7% at a boundary that reflects under a tenth.", "lab_check": "We found no usable measurement of what a known amount of an impurity adds to a boundary's resistance. On elemental metals' clean boundaries this method missed its lab check, as in earlier studies, since real polycrystals resisted up to several times as much.", "the_dilute_site": {"about": "In r²SCAN, PBEsol and RPBE, on r²SCAN's structures, scaled to each method's lattice, at a fixed length and at 0 K. A negative energy favours the boundary over the guest's lowest site in the bulk. In 20 tests, twice the area moved such an energy by about 0.04 eV on average (3 to 6% of the mean size), and by 0.2 eV at most. The lab check above isn't of these energies.", "sort": "an added atom", "distance_from_the_boundary's_plane_A": 0.77, "segregation_energy_eV": {"r²SCAN": -2.27, "PBEsol": -2.21, "RPBE": -2.06}}, "by_coverage": [{"guests_per_nm2": 0.99, "guests'_spacing_along_their_rows_and_between_those_A": [10.3, 9.8], "doubts": ["Some of these results are doubtful; see the notes after them."], "results": {"r²SCAN": {"specific_resistance_fOhm_m2": 0.822, "conductance_per_fOhm_m2": 0.6003, "perfect_crystal's_ballistic_conductance_per_fOhm_m2": 1.19, "percent_of_channels_reflected": 49.4, "program's_estimate_of_the_k_sum's_error_in_the_conductance_percent": 0.8}, "PBEsol": {"specific_resistance_fOhm_m2": 0.785, "conductance_per_fOhm_m2": 0.6248, "perfect_crystal's_ballistic_conductance_per_fOhm_m2": 1.23, "percent_of_channels_reflected": 49.1, "program's_estimate_of_the_k_sum's_error_in_the_conductance_percent": 0.8}, "LAK": {"specific_resistance_fOhm_m2": 0.871, "conductance_per_fOhm_m2": 0.5719, "perfect_crystal's_ballistic_conductance_per_fOhm_m2": 1.14, "percent_of_channels_reflected": 49.8, "program's_estimate_of_the_k_sum's_error_in_the_conductance_percent": 0.9}}, "clean_boundary's_specific_resistance_fOhm_m2": {"r²SCAN": 0.811, "PBEsol": 0.771, "LAK": 0.863}, "added_resistance_fOhm_m2": {"r²SCAN": 0.012, "PBEsol": 0.015, "LAK": 0.009}, "added_as_percent_of_the_clean": {"r²SCAN": 1, "PBEsol": 2, "LAK": 1}, "agreement": "The change is within our margin of 3% in every method.", "in_r²SCAN": {"guest's_neighbours_within_1.25_times_its_shortest_bonds_A": {"Mo": [2.07, 2.09, 2.1, 2.13, 2.16]}, "widening_over_the_clean_boundary_A": 0.05, "grains'_slide_from_the_start_A": 0.07, "largest_change_in_a_distance_under_3.5_A_from_the_start_A": 0.02, "guest's_Bader_charge_e": -1.24}, "notes_on_the_results": {"doubts": ["In r²SCAN and PBEsol and LAK this cell or the clean one lacks the second, refined self-consistent run, so their difference is less sure.", "In the transmission's longer slab r²SCAN leaves a force of 0.12 eV/Å on a relaxed atom."]}}, {"guests_per_nm2": 3.95, "guests'_spacing_along_their_rows_and_between_those_A": [2.7, 9.3], "doubts": ["Some of these results are doubtful; see the notes after them."], "results": {"r²SCAN": {"specific_resistance_fOhm_m2": 0.941, "conductance_per_fOhm_m2": 0.5598, "perfect_crystal's_ballistic_conductance_per_fOhm_m2": 1.18, "percent_of_channels_reflected": 52.7, "program's_estimate_of_the_k_sum's_error_in_the_conductance_percent": 0.8}, "PBEsol": {"specific_resistance_fOhm_m2": 0.889, "conductance_per_fOhm_m2": 0.5864, "perfect_crystal's_ballistic_conductance_per_fOhm_m2": 1.22, "percent_of_channels_reflected": 52.1, "program's_estimate_of_the_k_sum's_error_in_the_conductance_percent": 0.7}, "LAK": {"specific_resistance_fOhm_m2": 1.0, "conductance_per_fOhm_m2": 0.5316, "perfect_crystal's_ballistic_conductance_per_fOhm_m2": 1.14, "percent_of_channels_reflected": 53.3, "program's_estimate_of_the_k_sum's_error_in_the_conductance_percent": 0.7}}, "clean_boundary's_specific_resistance_fOhm_m2": {"r²SCAN": 0.811, "PBEsol": 0.771, "LAK": 0.863}, "added_resistance_fOhm_m2": {"r²SCAN": 0.13, "PBEsol": 0.118, "LAK": 0.14}, "added_as_percent_of_the_clean": {"r²SCAN": 16, "PBEsol": 15, "LAK": 16}, "agreement": "All 3 methods with a value have it raise the resistance, by 15% to 16%.", "in_r²SCAN": {"guest's_neighbours_within_1.25_times_its_shortest_bonds_A": {"Mo": [2.07, 2.11, 2.14, 2.16, 2.23]}, "widening_over_the_clean_boundary_A": 0.16, "grains'_slide_from_the_start_A": 0.21, "largest_change_in_a_distance_under_3.5_A_from_the_start_A": 0.21, "guest's_Bader_charge_e": -1.21}, "notes_on_the_results": {"doubts": ["In r²SCAN and PBEsol and LAK this cell or the clean one lacks the second, refined self-consistent run, so their difference is less sure.", "In the transmission's longer slab r²SCAN leaves a force of 0.12 eV/Å on a relaxed atom."]}}], "the_boundary": {"about": "In r²SCAN, for the clean boundary in the periodic bicrystal. A bond joins atoms within 3.8 Å. An atom is disturbed if its neighbours lie, as a root mean square, over a tenth of the shortest bond from their places in either grain.", "lattice_constants_A": [3.151, 3.151, 3.151], "energy_J_m2": 1.931, "excess_volume_A3_per_A2": 0.25, "repeat's_area_A2": 25.3, "the_boundary's_plane_is": "a glide plane", "disturbed_atoms_per_nm2": 31.6, "net_bonds_missing_per_nm2": 7.9, "shortest_distances_A": {"bicrystal": {"Mo–Mo": 2.49}, "bulk": {"Mo–Mo": 2.73}}}, "structure_at_3.95_guests_per_nm2": {"guest's_place_among_the_atoms_between_counted_from_0": 16, "repeat_in_the_plane_A": [[2.7287, 0.0, 0.0], [0.9096, 9.2756, 0.0]], "lower_crystal": {"fills_the_heights_below_A": 3.215, "vectors_A": [[2.7287, 0.0, 0.0], [0.9096, 9.2756, 0.0], [-0.9096, 2.4973, 0.6179]], "atoms_A": [["Mo", 1.587, 8.207, 6.614]]}, "atoms_between_A": [["Mo", 1.593, 4.996, 3.523], ["Mo", 3.398, 7.491, 4.15], ["Mo", 1.583, 0.707, 4.756], ["Mo", 0.669, 3.206, 5.371], ["Mo", 2.493, 5.703, 5.993], ["Mo", 1.569, 8.202, 6.629], ["Mo", 2.502, 1.414, 7.22], ["Mo", 1.588, 3.92, 7.837], ["Mo", 0.672, 6.424, 8.465], ["Mo", 2.478, 8.909, 9.121], ["Mo", 0.716, 2.123, 9.667], ["Mo", 2.53, 4.665, 10.306], ["Mo", 1.479, 7.059, 10.948], ["Mo", 2.452, 0.337, 11.573], ["Mo", 1.739, 2.987, 11.985], ["Mo", 2.206, 7.714, 13.298], ["O", 2.289, 1.509, 13.46], ["Mo", 2.95, 5.207, 13.579], ["Mo", 0.978, 2.717, 14.522], ["Mo", 2.146, 0.16, 15.073], ["Mo", 1.181, 6.94, 15.667], ["Mo", 2.016, 4.522, 16.25], ["Mo", 0.202, 1.999, 16.938], ["Mo", 2.055, 8.75, 17.523], ["Mo", 2.945, 6.269, 18.141], ["Mo", 1.106, 3.781, 18.752], ["Mo", 2.03, 1.271, 19.385], ["Mo", 1.119, 8.051, 19.998], ["Mo", 2.03, 5.557, 20.614], ["Mo", 2.934, 3.065, 21.227], ["Mo", 1.131, 0.57, 21.847]], "upper_crystal": {"fills_the_heights_above_A": 22.157, "vectors_A": [[-2.7287, 0.0, 0.0], [-0.9096, -9.2756, 0.0], [0.9096, -2.4973, 0.6179]], "atoms_A": [["Mo", 1.126, 3.782, 18.758]]}}, "run_times": ["r²SCAN relaxation between two leads, in our DFT code (52 atoms): 11 s on one H200.", "r²SCAN relaxation of a bicrystal and its third vector, in our DFT code, 2 runs (160 to 161 atoms): 101 to 507 s each on 32 vCPUs (AMD EPYC).", "r²SCAN relaxation between two leads, in our DFT code, 2 runs (53 to 209 atoms): 135 to 1,495 s each on 32 vCPUs (AMD EPYC, AMD EPYC 9755).", "r²SCAN transmission in our DFT code (313 atoms): 773 s on one H100.", "PBEsol transmission in our DFT code, 2 runs (78 to 313 atoms): 78 to 624 s each on one H100.", "LAK transmission in our DFT code (313 atoms): 941 s on one H100.", "r²SCAN transmission in our DFT code, 2 runs (78 to 79 atoms): 649 to 874 s each on 32 vCPUs (AMD EPYC).", "LAK transmission in our DFT code, 2 runs (78 to 79 atoms): 1,971 to 2,294 s each on 32 vCPUs (AMD EPYC 9755).", "r²SCAN relaxation of a bicrystal and its third vector, in our DFT code, 2 runs (40 to 41 atoms): 47 to 236 s each on 16 vCPUs (AMD EPYC, Intel Xeon).", "PBEsol transmission in our DFT code (79 atoms): 1,580 s on 32 vCPUs (Intel Xeon)."]}